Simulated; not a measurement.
{"title": "On MnCl₂(10-14), one Mn atom takes 2 acac in exchange for the surface's halide", "sort": "ligand exchange", "process": "A model of a step in thermal atomic layer etching. Materials and reagents are varied systematically, so this pair needn't be a known or workable etch.", "surface": "MnCl₂(10-14). The reacting atom is one of the top Mn atoms, chosen for its low coordination. It starts with 5 Cl as neighbours, of which no Cl is terminal.", "notation": "Each energy is that of its equation's right side less the left, so it's negative where energy is released. What isn't in square brackets is a gas. acac is acetylacetonate.", "series": [{"series": "On chlorides, heavier halides and chlorinated surfaces, a metal atom takes 2 acac in exchange for the surface's halide", "what_changes": "the surface", "here": "MnCl₂(10-14)"}, {"series": "On the (10-14) face of a dichloride of the CdCl₂ type, a metal atom takes 2 acac in exchange for the surface's halide", "what_changes": "the compound", "here": "MnCl₂"}, {"series": "On MnCl₂(10-14), one Mn atom takes 2 of an anionic ligand in exchange for the surface's halide", "what_changes": "the ligand", "here": "acac"}, {"series": "On MnCl₂(10-14), one Mn atom takes one acac after another", "what_changes": "their number", "here": 2}, {"series": "On chlorides, heavier halides and chlorinated surfaces, a metal atom takes as many acac as its valence", "what_changes": "the surface", "here": "MnCl₂(10-14)"}], "method": {"slab": "The slab was cut from the crystal, at r²SCAN+rVV10's lattice, as a stoichiometric and nonpolar one whose ending the learned potential PET-MAD chose. Both its sides were relaxed in r²SCAN+rVV10 before its lowest atoms were held. Its ions start in high spin, all parallel. The searches for lower electronic states keep that order, and no Hubbard U is used. For this record DFT relaxed all but the 18 held atoms of the slab's 72 (Mn₂₄Cl₄₈), in a periodic cell of 13.15 by 13.15 Å at 66° (1.58 nm²) that is 27.5 Å high.", "dft": "Plane-wave PAW DFT in our DFT code, with a cutoff of 570 eV (around which the plane waves fade out), the Γ point alone, Gaussian smearing of 0.02 eV and a dipole correction. Each gas is one molecule in a box, at the same cutoff. Structures were converged on r²SCAN+rVV10's own forces, to 0.03 eV/Å unless a doubt says otherwise, by our optimiser, in which a learned potential only chooses the next point. Each energy is then a single point with a search for lower electronic states, magnetic ones included. The values in HSE06-D3(BJ), rev-vdW-DF2, RPBE and ωB97M-V are such single points on r²SCAN+rVV10's structures, and not those methods' own minima or saddles. RPBE has no dispersion term, so can put a state that dispersion binds, as it does a large adsorbed molecule, far too high.", "search": "Each changed surface was searched with the potential PET-MAD-S 1.6, learned from r²SCAN without spin, with D3(BJ) added, in 144 to 480 relaxations from random starts, short hot dynamics, ligands placed anew and hops of anions. That potential was shown Mg in place of Mn. The lowest forms were then annealed and ranked again by a second learned potential, for further starts. Only forms in which every ligand is whole and bonded to the reacting atom, and no other metal atom has moved by over 1.6 Å, were counted. Those counts include a deeper search, from new starts and with more moves of anions, for the surface with 2 acac on its Mn atom and 2 Cl fewer and the surface without its Mn atom and 2 Cl. The vacancy was also searched without the limit on moves, which gained 0.1 eV at most. Molecules' shapes and spins were searched with the learned potential OrbMol-v2. DFT relaxed the lowest one or few of each, and its own lowest is given. A lower form may exist.", "crystal": "The bulk crystal is MnCl₂ in the space group R-3m, relaxed in r²SCAN+rVV10, with a 7×7×7 mesh of k-points. It starts as a ferromagnet, and its largest moment in μB ends at 4.6 in HSE06-D3(BJ), 4.6 in RPBE, 4.5 in rev-vdW-DF2, 4.6 in r²SCAN+rVV10 and 4.6 in ωB97M-V."}, "known_errors": ["This sort missed our check against the temperatures at which chlorosilanes and TiCl₄ begin to etch fluoride powders, which tests only an order. Over 17 cases, the energy of an atom's whole removal from one flat face in r²SCAN+rVV10 put 28 of 38 like pairs (74%) in the measured order, where the mark was 75% and chance gives 50%. Those cases rest on seven slabs, and no other ligand or sort of surface was tested.", "A search with twice the effort and another seed led DFT to a form of one of the changed surfaces over 0.1 eV lower in 11 of 46 repeated cases (by up to 1.33 eV). Those repeats were made without any deeper search. On halides, slabs with 1.5 to 2.1 times the atoms changed 12 cases' energies by 0.076 eV on average (2.1% of their mean size), and by at most 0.22. VASP, on the same structures and where it found the same total moments, changed 26 cases' energies by 0.035 eV on average (1.3% of their mean size), and by at most 0.18. A finer k-mesh changed 24 cases' energies by 0.007 eV on average (0.2% of their mean size), and by at most 0.08.", "With two or more ligands on the atom, one search alone can miss a far lower form. ", "Molecules and crystals passed our check of the changes between like cases, against measured or tabulated enthalpies, which include the vibrations that these energies lack. r²SCAN+rVV10's mean errors, with their shares of the enthalpies' mean size, were 0.17 eV (5%) for 19 sublimations of halides, 0.10 eV (9%) for 13 gaseous dimers and adducts, 0.31 eV (33%) for 9 gas reactions that each exchange two to four F for Cl (half of it from InF₃ alone) and 0.33 eV (35%) for 4 reactions that form gaseous acetylacetonates. In the first two groups its values mostly lie above the enthalpies. On r²SCAN+rVV10's structures the four shares were 4, 8, 50 and 52% in HSE06-D3(BJ); 11, 10, 39 and 46% in rev-vdW-DF2; 43, 42, 41 and 53% in RPBE; 4, 5, 35 and 24% in ωB97M-V.", "Energies are electronic ones, extrapolated to no smearing, with no zero-point, thermal or entropy terms and no spin–orbit coupling. They hold for this slab and coverage, and the slab's size wasn't varied for this case.", "These are differences between minima. No barrier was calculated, nor any decomposition of the ligands, and each gas is the one written molecule, though some would condense or form larger ones."], "values": [{"quantity": "energy to take up the last ligand from its acid", "definition": "[the surface with 1 acac on its Mn atom and 1 Cl fewer] + Hacac → [the surface with 2 acac on its Mn atom and 2 Cl fewer] + HCl", "eV": {"r²SCAN+rVV10": 0.08, "HSE06-D3(BJ)": 0.19, "rev-vdW-DF2": 0.15, "RPBE": 1.01, "ωB97M-V": 0.0}, "agreement": "The 4 methods with dispersion span 0.19 eV. RPBE, without dispersion, has the same sign as r²SCAN+rVV10."}, {"quantity": "energy for the atom to leave with its ligands", "definition": "[the surface with 2 acac on its Mn atom and 2 Cl fewer] → [the surface without its Mn atom and 2 Cl] + Mn(acac)₂", "eV": {"r²SCAN+rVV10": 2.4, "HSE06-D3(BJ)": 2.48, "rev-vdW-DF2": 1.87, "RPBE": -0.46, "ωB97M-V": 2.7}, "agreement": "The 4 methods with dispersion agree on the sign, and span 0.83 eV, or 35% of r²SCAN+rVV10's value. RPBE, without dispersion, has the opposite sign to r²SCAN+rVV10."}, {"quantity": "energy for the atom to leave as its plain halide", "definition": "[the starting surface] → [the surface without its Mn atom and 2 Cl] + MnCl₂", "eV": {"r²SCAN+rVV10": 2.81, "HSE06-D3(BJ)": 3.01, "rev-vdW-DF2": 2.31, "RPBE": 1.07, "ωB97M-V": 3.09}, "agreement": "The 4 methods with dispersion agree on the sign, and span 0.78 eV, or 28% of r²SCAN+rVV10's value. RPBE, without dispersion, has the same sign as r²SCAN+rVV10."}, {"quantity": "energy of the whole removal from this site", "definition": "[the starting surface] + 2 Hacac → [the surface without its Mn atom and 2 Cl] + Mn(acac)₂ + 2 HCl", "eV": {"r²SCAN+rVV10": 2.65, "HSE06-D3(BJ)": 2.92, "rev-vdW-DF2": 2.26, "RPBE": 1.29, "ωB97M-V": 2.79}, "agreement": "The 4 methods with dispersion agree on the sign, and span 0.66 eV, or 25% of r²SCAN+rVV10's value. RPBE, without dispersion, has the same sign as r²SCAN+rVV10."}, {"quantity": "energy of the whole removal from the bulk crystal", "definition": "[one Mn atom's share of the bulk crystal] + 2 Hacac → Mn(acac)₂ + 2 HCl", "eV": {"r²SCAN+rVV10": 2.14, "HSE06-D3(BJ)": 2.32, "rev-vdW-DF2": 1.85, "RPBE": 1.09, "ωB97M-V": 2.17}, "agreement": "The 4 methods with dispersion agree on the sign, and span 0.47 eV, or 22% of r²SCAN+rVV10's value. RPBE, without dispersion, has the same sign as r²SCAN+rVV10."}], "states": {"about": "All of these are r²SCAN+rVV10's, unless a key names another method. An atom's number is its place in the cell, and a bonded neighbour is any atom within about 1.3 times the sum of the covalent radii. Atoms' moments are Hirshfeld's. A slab's gap and edges are those of the whole thin slab at its k-points, surface states and underside included, so they aren't the material's own. Where a molecule has no bound empty level, its LUMO is a state of its box. The dipole is the whole cell's, and is positive where its positive end is on top. Numbers differ from state to state. Positions are those of the reacting atom, its ligands and their bonded neighbours, or of the atoms around a vacancy, with the vacuum along +z.", "each": [{"state": "the starting surface", "formula": "Mn₂₄Cl₄₈", "bonded_neighbours_Å": {"Mn10": "Cl62 2.41, Cl61 2.41, Cl28 2.46, Cl59 2.59, Cl60 2.59"}, "bonds_that_tie_it_to_the_surface_Å": {"Mn10": [2.41, 2.41, 2.46, 2.59, 2.59]}, "bader_charges_e": {"Mn10": 1.41}, "moments_muB": {"cell": 120.0, "Mn10": 4.63, "sizes on the other Mn": "4.61 to 4.63"}, "gap_eV": {"r²SCAN+rVV10": 2.5, "HSE06-D3(BJ)": 4.2}, "band_edges_from_the_vacuum_eV": {"r²SCAN+rVV10": {"highest_filled": -6.2, "lowest_empty": -3.71}, "HSE06-D3(BJ)": {"highest_filled": -7.09, "lowest_empty": -2.89}}, "dipole_e_Å": 0.0, "positions_Å": "Mn10 12.88 0.41 13.81; Cl28 13.06 0.14 11.37; Cl59 15.41 -0.12 13.95; Cl60 12.34 -2.12 13.95; Cl61 13.61 2.65 14.31; Cl62 10.54 0.65 14.31"}, {"state": "the surface with 1 acac on its Mn atom and 1 Cl fewer", "formula": "Mn₂₄C₅H₇O₂Cl₄₇", "other_starts_relaxed_by_dft_lie_higher_by_eV": [0.0, 0.31], "bonded_neighbours_Å": {"Mn10": "O72 2.11, Cl61 2.43, Cl28 2.46, Cl60 2.53, Cl59 2.62"}, "bonds_that_tie_it_to_the_surface_Å": {"Mn10": [2.43, 2.46, 2.53, 2.62]}, "ligands'_bonds_to_metal_atoms_Å": ["acac: O72–Mn10 2.11, O72–Mn15 2.23, O78–Mn15 2.03"], "rise_from_its_starting_place_Å": 0.08, "bader_charges_e": {"Mn10": 1.45, "O72": -1.29, "O78": -1.24, "sum over the ligands": -0.73}, "moments_muB": {"cell": 120.0, "Mn10": 4.63, "sizes on the other Mn": "4.60 to 4.63"}, "gap_eV": {"r²SCAN+rVV10": 2.2, "HSE06-D3(BJ)": 4.05}, "dipole_e_Å": 0.53}, {"state": "the surface with 2 acac on its Mn atom and 2 Cl fewer", "formula": "Mn₂₄C₁₀H₁₄O₄Cl₄₆", "other_starts_relaxed_by_dft_lie_higher_by_eV": [0.15, 0.34], "bonded_neighbours_Å": {"Mn10": "O77 2.01, O91 2.13, O85 2.18, Cl60 2.51, Cl59 2.56, Cl28 2.66"}, "bonds_that_tie_it_to_the_surface_Å": {"Mn10": [2.51, 2.56, 2.66]}, "ligands'_bonds_to_metal_atoms_Å": ["acac: O71–Mn22 1.99, O77–Mn10 2.01", "acac: O85–Mn10 2.18, O85–Mn15 2.15, O91–Mn10 2.13, O91–Mn22 2.28"], "rise_from_its_starting_place_Å": 0.42, "bader_charges_e": {"Mn10": 1.52, "O71": -1.28, "O77": -1.27, "O85": -1.29, "O91": -1.27, "sum over the ligands": -1.5}, "moments_muB": {"cell": 120.0, "Mn10": 4.54, "sizes on the other Mn": "4.60 to 4.65"}, "gap_eV": {"r²SCAN+rVV10": 2.09, "HSE06-D3(BJ)": 3.33}, "band_edges_from_the_vacuum_eV": {"r²SCAN+rVV10": {"highest_filled": -5.06, "lowest_empty": -2.96}, "HSE06-D3(BJ)": {"highest_filled": -5.8, "lowest_empty": -2.46}}, "dipole_e_Å": 0.64, "positions_Å": "Mn10 13.21 -0.05 14.23; Mn15 9.99 -1.46 13.82; Mn22 15.85 2.20 14.20; Cl28 13.07 0.04 11.58; Cl59 12.28 -2.42 13.99; Cl60 15.66 -0.40 13.88; O71 15.77 1.76 16.14; C72 16.22 0.92 16.99; C73 17.61 1.18 17.50; C74 15.53 -0.21 17.45; C75 14.28 -0.68 17.03; C76 13.79 -2.00 17.55; O77 13.51 -0.08 16.22; H78 18.32 0.93 16.71; H79 17.85 0.58 18.39; H80 17.73 2.24 17.72; H81 16.05 -0.82 18.17; H82 12.76 -1.90 17.88; H83 14.41 -2.39 18.36; H84 13.80 -2.72 16.73; O85 11.06 0.33 14.34; C86 10.70 1.36 15.05; C87 9.34 1.29 15.65; C88 11.50 2.46 15.32; C89 12.83 2.76 14.97; C90 13.46 3.97 15.57; O91 13.58 2.05 14.21; H92 8.58 1.22 14.87; H93 9.12 2.16 16.27; H94 9.26 0.39 16.26; H95 11.03 3.21 15.94; H96 12.76 4.58 16.14; H97 13.92 4.59 14.79; H98 14.27 3.64 16.23"}, {"state": "Hacac", "formula": "C₅H₈O₂", "bonded_neighbours_Å": {"H1": "O8 1.03"}, "bader_charges_e": {"H1": 0.65, "O8": -1.2}}, {"state": "HCl", "formula": "HCl", "bonded_neighbours_Å": {"H1": "Cl2 1.28"}, "bader_charges_e": {"H1": 0.29, "Cl2": -0.29}}, {"state": "the surface without its Mn atom and 2 Cl", "formula": "Mn₂₃Cl₄₆", "bonded_neighbours_Å": {"Cl27": "Mn22 2.41, Mn23 2.41", "Cl58": "Mn21 2.30, Mn22 2.53", "Cl59": "Mn14 2.30, Mn23 2.53", "Mn22": "Cl27 2.41, Cl58 2.53, Cl52 2.53, Cl57 2.61, Cl48 2.61, Cl46 2.66", "Mn23": "Cl27 2.41, Cl59 2.53, Cl52 2.53, Cl44 2.61, Cl55 2.61, Cl50 2.66", "Mn21": "Cl58 2.30, Cl63 2.35, Cl57 2.43, Cl56 2.44", "Mn14": "Cl59 2.30, Cl60 2.35, Cl44 2.43, Cl45 2.44"}, "moments_muB": {"cell": 115.0, "sizes on the other Mn": "4.60 to 4.63"}, "gap_eV": {"r²SCAN+rVV10": 2.47, "HSE06-D3(BJ)": 4.17}, "dipole_e_Å": 0.17, "positions_Å": "Mn14 9.83 -2.12 13.86; Mn21 16.43 2.19 13.86; Mn22 15.44 -0.28 11.58; Mn23 12.49 -2.21 11.58; Cl27 13.07 0.13 11.41; Cl58 15.49 0.10 14.08; Cl59 12.12 -2.10 14.08"}, {"state": "Mn(acac)₂", "formula": "MnC₁₀H₁₄O₄", "bonded_neighbours_Å": {"Mn1": "O2 2.01, O16 2.01, O22 2.01, O8 2.01"}, "bader_charges_e": {"Mn1": 1.54, "O2": -1.26, "O8": -1.26, "O16": -1.26, "O22": -1.26}, "moments_muB": {"molecule": 5.0, "Mn1": 4.55}, "homo_lumo_gap_eV": {"r²SCAN+rVV10": 2.13, "HSE06-D3(BJ)": 3.62}, "positions_Å": "Mn1 10.58 9.85 9.02; O2 10.37 11.84 9.24; C3 9.40 12.55 8.83; C4 9.50 14.02 9.13; C5 8.28 12.07 8.13; C6 8.05 10.73 7.78; C7 6.80 10.37 7.03; O8 8.82 9.75 8.04; H9 8.65 14.58 8.75; H10 10.42 14.41 8.69; H11 9.58 14.15 10.21; H12 7.53 12.79 7.84; H13 6.23 9.64 7.61; H14 7.07 9.89 6.09; H15 6.16 11.23 6.83; O16 10.88 8.69 10.64; C17 11.83 7.87 10.82; C18 11.81 7.13 12.12; C19 12.87 7.62 9.90; C20 13.02 8.24 8.65; C21 14.19 7.86 7.79; O22 12.24 9.11 8.16; H23 11.83 7.85 12.94; H24 12.65 6.44 12.23; H25 10.87 6.58 12.20; H26 13.62 6.90 10.19; H27 14.84 7.11 8.25; H28 14.78 8.76 7.57; H29 13.82 7.49 6.83"}, {"state": "MnCl₂", "formula": "MnCl₂", "bonded_neighbours_Å": {"Mn1": "Cl2 2.16, Cl3 2.16"}, "bader_charges_e": {"Mn1": 1.31, "Cl3": -0.66}, "moments_muB": {"molecule": 5.0, "Mn1": 4.75, "Cl2": 0.13, "Cl3": 0.13}}]}, "run_times": ["r²SCAN+rVV10 relaxation in our DFT code, with the learned potential PET-MAD choosing the steps, 9 runs (69 to 98 atoms): 179 to 374 s each on 16 vCPUs (AMD EPYC).", "r²SCAN+rVV10 single point in our DFT code, with a search for lower electronic states, 9 runs (69 to 98 atoms): 123 to 158 s each on 16 vCPUs (AMD EPYC).", "search for low forms with the learned potential PET-MAD and D3(BJ), 7 runs (69 to 98 atoms): 584 to 3,611 s each on 16 vCPUs (AMD EPYC, Intel Xeon).", "search for low forms with the learned potential PET-MAD and D3(BJ) (72 atoms): 858 s on 32 vCPUs (AMD EPYC).", "rev-vdW-DF2 single point in our DFT code, with a search for lower electronic states, 5 runs (69 to 98 atoms): 45 to 69 s each on 16 vCPUs (AMD EPYC).", "RPBE single point in our DFT code, with a search for lower electronic states, 5 runs (69 to 98 atoms): 33 to 45 s each on 16 vCPUs (AMD EPYC).", "HSE06-D3(BJ) single point in our DFT code, with a search for lower electronic states, 3 runs (69 to 72 atoms): 20 to 24 s each on one H200.", "ωB97M-V single point in our DFT code, with a search for lower electronic states, 3 runs (69 to 85 atoms): 53 to 72 s each on one H200.", "anneals by molecular dynamics, and relaxations with a learned potential, and not DFT, 4 runs (69 to 98 atoms): 86 to 120 s each on one shared H100.", "HSE06-D3(BJ) single point in our DFT code, with a search for lower electronic states, 2 runs (85 to 98 atoms): 27 to 33 s each on one H100.", "ωB97M-V single point in our DFT code, with a search for lower electronic states, 2 runs (69 to 98 atoms): 70 to 72 s each on one H100.", "search for a molecule's low forms with the learned potential OrbMol-v2, 4 runs (2 to 29 atoms): 9 to 1,040 s each on 8 vCPUs (AMD EPYC, Intel Xeon).", "r²SCAN+rVV10 relaxation of a molecule in our DFT code, with the learned potential OrbMol-v2 choosing the steps, 4 runs (2 to 29 atoms): 13 to 370 s each on 16 vCPUs (AMD EPYC).", "r²SCAN+rVV10 single point of a molecule in our DFT code, with a search for lower electronic states, 3 runs (2 to 15 atoms): 37 to 61 s each on 8 vCPUs (AMD EPYC).", "rev-vdW-DF2 single point of a molecule in our DFT code, with a search for lower electronic states, 3 runs (2 to 15 atoms): 21 to 35 s each on 8 vCPUs (AMD EPYC).", "RPBE single point of a molecule in our DFT code, with a search for lower electronic states, 3 runs (2 to 15 atoms): 9 to 20 s each on 8 vCPUs (AMD EPYC).", "HSE06-D3(BJ) single point of a molecule in our DFT code, with a search for lower electronic states, 3 runs (3 to 29 atoms): 13 to 16 s each on one H200.", "ωB97M-V single point of a molecule in our DFT code, with a search for lower electronic states, 3 runs (3 to 29 atoms): 21 to 43 s each on one H200.", "HSE06-D3(BJ) single point of a molecule in our DFT code, with a search for lower electronic states (2 atoms): 17 s on 8 vCPUs (AMD EPYC).", "ωB97M-V single point of a molecule in our DFT code, with a search for lower electronic states (2 atoms): 60 s on 8 vCPUs (AMD EPYC).", "r²SCAN+rVV10 single point of a molecule in our DFT code, with a search for lower electronic states (29 atoms): 136 s on 16 vCPUs (AMD EPYC).", "rev-vdW-DF2 single point of a molecule in our DFT code, with a search for lower electronic states (29 atoms): 68 s on 16 vCPUs (AMD EPYC).", "RPBE single point of a molecule in our DFT code, with a search for lower electronic states (29 atoms): 58 s on 16 vCPUs (AMD EPYC).", "r²SCAN+rVV10 single point of the bulk crystal in our DFT code, with a search for lower electronic states (3 atoms): 7 s on 16 vCPUs (AMD EPYC).", "rev-vdW-DF2 single point of the bulk crystal in our DFT code, with a search for lower electronic states (3 atoms): 6 s on 16 vCPUs (AMD EPYC).", "RPBE single point of the bulk crystal in our DFT code, with a search for lower electronic states (3 atoms): 6 s on 16 vCPUs (AMD EPYC).", "HSE06-D3(BJ) single point of the bulk crystal in our DFT code, with a search for lower electronic states (3 atoms): 14 s on one H100.", "ωB97M-V single point of the bulk crystal in our DFT code, with a search for lower electronic states (3 atoms): 23 s on one H200."]}